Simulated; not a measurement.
{"formula": "Hg3GeS2F6", "space_group": "P-3m1", "property": "Bader charges", "method": {"name": "r²SCAN+rVV10, with Bader's analysis of the density", "program": "our DFT code", "known_error": "In our tests on over 100 crystals, our DFT code's and VASP's mean charges of an element differed by 0.01 e in the median, and by about 0.3 e at most, in perchlorates, where our DFT code's match a calculation with all the electrons."}, "notes": ["A Bader charge is not an oxidation state: in a salt it's usually smaller, and in an alloy it also counts how the atoms share the space.", "Our own script averages the atoms' charges, and gives any maximum of the density on a bond between two like atoms of a non-metal or metalloid to those atoms.", "The values leave out spin–orbit coupling.", "The remaining notes are on the crystal's structure and ground state.", "The gap of a halide in r²SCAN+rVV10 is typically 25 to 35% too narrow, by our tests."], "caution": "The crystal's structure or ground state is in some doubt; see the notes after the results.", "values": {"mean_charges_e": {"Hg": 0.78, "Ge": 2.8, "S": -0.29, "F": -0.76}, "mean_basin_volumes_Å3": {"Hg": 25.7, "Ge": 5.4, "S": 23.7, "F": 14.0}}, "structure": {"cell": {"a": 7.416, "c": 4.49}, "sites": [["Hg", "3e", 0.5, 0, 0], ["Ge", "1b", 0, 0, 0.5], ["S", "2d", "1/3", "2/3", 0.2223], ["F", "6i", 0.1158, 0.8842, 0.2736]], "relaxed_in": "r²SCAN+rVV10", "starting_structure": "a calculated one, made by putting other elements into a structure from the Materials Project or the Crystallography Open Database and relaxing it with the learned potential PET-OMat"}, "ground_state": {"method": "r²SCAN+rVV10", "program": "our DFT code", "energy_above_hull_meV_per_atom": 55, "magnetic_order": "none"}, "notes_on_the_results": {"notes": ["The remaining notes are on the crystal's structure and ground state.", "The crystal lies 55 meV per atom above another structure of this formula, one from Alexandria in space group C2/m."]}, "run_times": {"this_property": ["Our DFT code, r²SCAN+rVV10 single point with Bader charges (12 atoms, 243 k-points): 33 s on 4 vCPUs (Intel Xeon)."]}}